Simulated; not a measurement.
{"step": "Al(CH3)2* + MoO2Br2* → Al(CH3)2Br* + MoO2Br*", "face": "Mo(110)", "about": "Part of a network of reactions for the thermal atomic layer deposition of Mo on itself. The slab was cut from the crystal at rev-vdW-DF2's lattice (a = 3.149 Å), and is 6.7 Å thick, with its lowest 50% of atoms held. In rev-vdW-DF2's tests of this slab with Cl, CO and an adatom, a finer k-mesh than the energies' moved an energy of adsorption by up to 0.03 eV (1.5%), a wider cell (where the site was the same) by 0.02 eV (0.8%), and more held layers by 0.02 eV (0.9%), where the percentages are of those energies' mean size. ", "method": "Plane-wave PAW DFT in our DFT code. rev-vdW-DF2 made the structures and vibrations, from starts that learned potentials proposed, and r²SCAN+rVV10, optB88-vdW and RPBE are single points on those structures. optB88-vdW is close kin to rev-vdW-DF2, so their agreement shows little, and RPBE has no dispersion, so it binds large fragments too weakly. A star marks what is adsorbed. Each fragment is alone in its cell on a clean face, where a film that grows is crowded and rough. Energies are electronic, with no zero-point energy unless they say so. The slab is Mo64, with its lowest 32 atoms held, in a cell of 1.12 nm² by 25 Å, with a dipole correction. Its k-mesh is 2×2 shifted for structures and 3×3 for energies, which are extrapolated from a Gaussian smearing of 0.2 eV. Each energy had a search for lower electronic states. rev-vdW-DF2's also tested for a magnet, and the other methods have spin only where it found one. Wavenumbers are with the slab held still, so by the reduced mass the stretch of a bond to one of its atoms is too low, by up to about half where that atom is much the lighter. Reactants and products are each at their lowest found, and apart, from runs that aren't among those timed here. For a metal complex that any cycle doses, a whole silane, H2, O2, O3 and N2O, that is only among the forms in which it lands from the gas. Atoms count as bonded within 1.22 times the sum of their covalent radii plus 0.1 Å, and hollows of different stacking aren't told apart.", "search": "The learned potential PET-MAD began 36 scans and 80 guesses with the bonds half made, and refined the lowest, which it also tried at 24 other places. Another learned potential climbed from 32 copies of the lowest tops. DFT tried 1 of the lowest paths, and a lower one may exist. Moves between sites and conformers are taken to be faster than the step. One calculator jumped between all these structures, which is the likely cause of any warning on its trajectory's energy.", "known_errors": ["Against 15 barriers of small molecules on Ru, Rh, Ir and NiAl, derived from measurements (three are those of functionals that match molecular beams, one of them RPBE), the mean absolute error was 0.41 eV (46% of the mean size) in rev-vdW-DF2, 0.50 (55%) in r²SCAN+rVV10, 0.35 (39%) in optB88-vdW and 0.16 (18%) in RPBE. On average rev-vdW-DF2 put the 7 from the gas 0.56 eV (77%) too low, the 5 splittings on the surface 0.29 eV (31%) too low and the 3 recombinations 0.28 eV (22%) too high. In rev-vdW-DF2, 29 differences between them of over 0.2 eV (0.87 on average) were 58% off, and 86% had the right sign. So rev-vdW-DF2 missed our pass mark (0.2 eV and 25%, with differences under 50% off and 85% right in sign). RPBE met it. Trends between faces are barely tested. No measured case had a halogen, a precursor or a large ligand, or was on Mo or a silicide.", "In all 26 whole reactions that were checked against tabulated enthalpies (of metal halides, carbonyls and RuO₄), all four methods put the way from the gaseous precursor to the film too far uphill, by a mean 1.6 to 1.9 eV a molecule (47% to 57% of the mean size). Their spread doesn't show this error, and how it's shared among the steps is unknown.", "A random 162 steps were searched again on PET-MAD alone, about three times as hard and from another seed. In rev-vdW-DF2 its top was over 0.1 eV lower (about 14% of a typical barrier) in 24, and that much higher in 11. Only 10 of the lower ones were converged saddles that lead to the products, and those were at most 0.5 eV lower.", "As a test of the program alone, VASP made r²SCAN+rVV10 single points on the same structures for 1099 steps of smaller fragments without spin. Its barriers differed from our DFT code's by a mean 0.004 eV (0.6% of their mean size), and by at most 0.03."], "outcome": "On the lowest proposed path DFT couldn't converge this step's saddle, so the barrier is only an estimate, which may be too high or too low. The top is no stationary point: DFT relaxed it with its reacting coordinates held where PET-MAD's path was highest, and with springs on any other bond within the adsorbate that was about to part. ", "in_rev-vdW-DF2": {"apart": {"Al(CH3)2*": "Al to 4 Mo; C to 1 Mo", "MoO2Br2*": "Mo to 4 Mo; Br to 3 Mo; Br to 2 Mo; O to 2 Mo; O to 3 Mo", "MoO2Br*": "Mo to 4 Mo; Br to 1 Mo; O to 3 Mo (×2)"}, "at_the_top": {"bonds_to_the_slab_Å": {"Al1–Mo(s)": [2.7, 2.73, 2.85], "C6–Mo(s)": [2.55], "Mo10–Mo(s)": [2.41, 2.6, 2.64, 3.13], "Br11–Mo(s)": [2.65, 2.68], "Br12–Mo(s)": [2.81, 2.82, 2.86], "O13–Mo(s)": [2.06, 2.14], "O14–Mo(s)": [2.12, 2.14, 2.14]}, "own_bonds_Å": {"Al1–C2": 1.97, "Al1–C6": 2.06, "Mo10–Br12": 2.78, "Mo10–O13": 1.99, "Mo10–O14": 2.18}, "bader_charge_e": -2.28, "bader_charges_e": {"Al1": 1.56, "C2": -0.7, "C6": -0.73, "Mo10": 0.8, "Br11": -0.54, "Br12": -0.53, "O13": -1.07, "O14": -1.09}, "work_function_eV": {"clean": 4.84, "with_it": 4.33}, "d_band_centre_of_the_bonded_atoms_when_clean_eV": -0.21, "largest_move_of_a_slab_atom_Å": 0.17, "wavenumbers_cm-1": "43i 65 67 70 84 92 101 108 111 128 139 143 152 159 199 204 232 264 280 310 318 407 432 434 492 520 604 624 636 677 1158 1165 1318 1370 1395 1401 2768 2920 2928 2987 2999 3019"}}, "notes": ["Al(CH3)2Br* has no energy, as it relaxed to Al(CH3)2* + Br*."], "run_times": ["a search for a fragment's poses with the learned potential PET-MAD (73 atoms): 312 s on 16 vCPUs (Intel Xeon).", "a search for a step's saddles with the learned potential PET-MAD (78 atoms): 2,744 s on 16 vCPUs (AMD EPYC).", "rev-vdW-DF2 search for a saddle and its ends in our DFT code, with the learned potential PET-MAD choosing the steps (78 atoms): 579 s on 16 vCPUs (AMD EPYC).", "rev-vdW-DF2 relaxation of a slab in our DFT code (64 atoms): 29 s on 16 vCPUs (AMD EPYC).", "rev-vdW-DF2 single point on a slab in our DFT code, with a search for lower electronic states, 3 runs (64 to 78 atoms): 20 to 619 s each on 16 vCPUs (AMD EPYC, Intel Xeon).", "r²SCAN+rVV10 single point on a slab in our DFT code, with a search for lower electronic states, 2 runs (64 to 78 atoms): 166 to 168 s each on 16 vCPUs (AMD EPYC).", "optB88-vdW single point on a slab in our DFT code, with a search for lower electronic states, 2 runs (64 to 78 atoms): 41 to 70 s each on 16 vCPUs (AMD EPYC).", "RPBE single point on a slab in our DFT code, with a search for lower electronic states, 2 runs (64 to 78 atoms): 45 to 76 s each on 16 vCPUs (AMD EPYC).", "searches for saddles and their ends with a learned potential, and not DFT (78 atoms): 26 s on one shared H100.", "rev-vdW-DF2 force constants of an adsorbate by finite differences in our DFT code, 3 runs (78 atoms): 411 to 651 s each on 16 vCPUs (AMD EPYC, Intel Xeon)."]}